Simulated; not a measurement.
{"formula": "MgPtCuAu", "space_group": "Pmmm", "property": "Mössbauer parameters", "of": {"nucleus": "197Au"}, "method": {"name": "r²SCAN", "program": "dft", "known_error": "Those of linear gold(I) were 11 to 38% too small, and those of square-planar gold(III) up to 1.9 mm/s off, most of all where the measured one is near zero."}, "notes": ["Spin–orbit coupling is left out, which can move the gradients at and beside Pt and Au. In our tests it moved some heavy elements' by next to nothing, and Bi's in Bi₂Se₃ by over half.", "The line was fitted to shifts from −1.47 to +2.45 mm/s, so one outside that range may be further off."], "structure": {"cell": {"a": 3.724, "b": 3.975, "c": 4.025}, "sites": [["Mg", "1a", 0, 0, 0], ["Pt", "1f", 0.5, 0.5, 0], ["Cu", "1g", 0, 0.5, 0.5], ["Au", "1d", 0.5, 0, 0.5]], "relaxed_in": "r²SCAN", "starting_structure": "a calculated one from the Alexandria database"}, "values": {"sites": {"Au": {"isomer_shift_mm_per_s": null, "quadrupole_splitting_mm_per_s": 2.4, "Vzz_1e21_V_per_m2": 21.9, "asymmetry": 0.45, "Vzz_axis": "along a"}}}, "ground_state": {"method": "r²SCAN", "program": "dft", "energy_above_hull_meV_per_atom": 2, "magnetic_order": "none"}, "notes_on_the_results": {"notes": ["The parameters are for atoms at rest. Velocities are for the γ ray of 77.3 keV. The splitting has the sign of eQVzz, for the ground level's tabulated quadrupole moment Q of +547 mb (Stone, IAEA, INDC(NDS)-0833, 2021).", "At Au the isomer shift comes out as +2.75 mm/s.", "By Löwdin's projections in the DFT code, Au's d orbitals hold 9.74 electrons, and dxy + dx²−y² − (dxz + dyz)/2 − dz² is −0.03, with z along the axis of Vzz. These counts move charge from anions to cations, so they compare only between sites with like neighbours, and to about 0.03 electron. A positive imbalance makes Vzz more positive, but uneven p orbitals, which aren't counted, often outweigh it.", "The isomer shift is against a source in Pt, from the density at the nucleus by a straight line that is fitted to the measured shifts of 12 sites. It misses those by nearly a fifth of their range, so the shift isn't given as a value."]}, "run_times": {"this_property": ["r²SCAN single point with electric field gradients (4 atoms, 16,720 k-points): 6.3 min on 4 vCPUs (Intel Xeon).", "r²SCAN single point with electric field gradients on a coarser k-mesh as a check (4 atoms, 6,720 k-points): 77 s on 4 vCPUs (Intel Xeon).", "r²SCAN single point (4 atoms, 3,432 k-points): 36 s on 4 vCPUs (AMD EPYC).", "Together these used 33 vCPU-minutes."]}}